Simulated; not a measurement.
{"formula": "InTe", "space_group": "P4/m", "property": "Bader charges", "method": {"name": "r²SCAN+rVV10, with Bader's analysis of the density", "program": "our DFT code", "known_error": "In our tests on over 100 crystals, our DFT code's and VASP's mean charges of an element differed by 0.01 e in the median, and by about 0.3 e at most, in perchlorates, where our DFT code's match a calculation with all the electrons."}, "notes": ["Sites are numbered by element in the order of the structure's list, and are given only where an element's atoms differ by 0.05 e or more.", "A Bader charge is not an oxidation state: in a salt it's usually smaller, and in an alloy it also counts how the atoms share the space.", "Our own script averages the atoms' charges, and gives any maximum of the density on a bond between two like atoms of a non-metal or metalloid to those atoms.", "Electrons between the atoms, as in an electride, count as an atom's unless the density has a maximum there.", "The values leave out spin–orbit coupling."], "caution": "The crystal's structure or ground state is in some doubt; see the notes after the results.", "values": {"mean_charges_e": {"In": 0.59, "Te": -0.59}, "charges_of_unlike_sites_e": {"In1": 0.57, "In2": 0.62, "Te1": -0.63, "Te2": -0.56}, "mean_basin_volumes_Å3": {"In": 26.3, "Te": 44.5}}, "structure": {"cell": {"a": 11.716, "c": 4.241}, "sites": [["In", "4j", 0.0323, 0.3863, 0], ["In", "4k", 0.2639, 0.6115, 0.5], ["Te", "4j", 0.2744, 0.4105, 0], ["Te", "4k", 0.0494, 0.7501, 0.5]], "relaxed_in": "r²SCAN+rVV10", "starting_structure": "a calculated one from the Alexandria database"}, "ground_state": {"method": "r²SCAN+rVV10", "program": "our DFT code", "energy_above_hull_meV_per_atom": 128, "magnetic_order": "none"}, "notes_on_the_results": {"notes": ["The basins leave out 3% of the cell, where the density is under 0.001 electrons per bohr³.", "The remaining notes are on the crystal's structure and ground state.", "The crystal lies 128 meV per atom above another structure of this formula, one built by analogy with a form of InSe, in space group R3m."]}, "run_times": {"this_property": ["Our DFT code, r²SCAN+rVV10 single point with Bader charges (16 atoms, 144 k-points): 25 s on 16 vCPUs (Intel Xeon)."]}}